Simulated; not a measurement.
{"formula": "Ba3CaS4", "space_group": "P4/mmm", "property": "orbital make-up of the electronic states", "method": {"name": "r²SCAN+rVV10, with Löwdin's projections of the states", "program": "our DFT code", "known_error": "In our tests on 61 crystals, our DFT code and VASP agreed within 0.05 eV on a centre and 1 point on a share nine times in ten, but another choice of orbitals often changes a share by 10 to 60% of itself, and typically moves a centre by 0.1 eV, or by 0.3 for an early metal's d and 0.7 for a metal's p."}, "notes": ["Our DFT code projects the states on free atoms' orbitals, made orthogonal by Löwdin's method, and our own script averages over energy, so counts and shares are approximate.", "A shell's centre is the mean energy of the middle 80% of its filled states, over all its element's atoms, and its marks are the means around their 10% and 90% points. Its count includes its share of the bonds, so a formally empty shell has one too.", "Energies are from the valence-band top, and states are counted down to −17 eV. A shell may have gaps between its marks, so its centre is a mean and needn't be a level. Weight in a distant band can pull a mark far out, and the centre too.", "The shares of the highest filled and the lowest empty state are means over any states that are degenerate with them. Those within 0.3 eV can differ, since a flatter band nearby can outweigh that state.", "The rest of the states lies in shells that aren't named, such as most elements' outer s, or in no orbital, as between the atoms. Most metals' empty p shells aren't projected on, so their neighbours' counts and shares take in part of that weight.", "The empty d shells of Ba and Ca are projected on for the shares, and not for the counts.", "The d shells of Ba and Ca are wide enough to take in part of the neighbours' states, so their weight in the filled states can be too high.", "These states are calculated without spin–orbit coupling, which would split Ba 5p.", "The remaining notes are on the crystal's structure and ground state.", "The gap in r²SCAN+rVV10 is typically 20 to 30% too narrow, by our tests."], "values": {"filled_shells": {"Ba 5p": {"electrons_per_atom": 6.0, "centre_eV": -11.46, "lower_mark_eV": -12.3, "upper_mark_eV": -10.0}, "S 3p": {"electrons_per_atom": 5.5, "centre_eV": -0.93, "lower_mark_eV": -1.7, "upper_mark_eV": -0.3}}, "shares_within_0.3_eV_of_the_valence_band_top_percent": {"S 3p": 89, "Ba 5d": 5, "Ca 3d": 1, "the rest": 5}, "shares_within_0.3_eV_of_the_conduction_band_bottom_percent": {"Ba 5d": 88, "Ca 3d": 8, "S 3p": 2, "the rest": 3}, "shares_of_the_highest_filled_state_percent": {"S 3p": 96, "the rest": 4}, "shares_of_the_lowest_empty_state_percent": {"Ba 5d": 93, "Ca 3d": 5, "the rest": 2}}, "structure": {"cell": {"a": 4.431, "c": 12.433}, "sites": [["Ba", "1a", 0, 0, 0], ["Ba", "2h", 0.5, 0.5, 0.2573], ["Ca", "1b", 0, 0, 0.5], ["S", "1c", 0.5, 0.5, 0], ["S", "1d", 0.5, 0.5, 0.5], ["S", "2g", 0, 0, 0.2651]], "relaxed_in": "r²SCAN+rVV10", "starting_structure": "a calculated one from the Open Quantum Materials Database"}, "ground_state": {"method": "r²SCAN+rVV10", "program": "our DFT code", "energy_above_hull_meV_per_atom": 70, "magnetic_order": "none"}, "notes_on_the_results": {"notes": ["The highest energy at which Ba 5p holds most of the states is −11.12 eV, and the next band begins 0.20 eV above that.", "The remaining notes are on the crystal's structure and ground state.", "The crystal's relaxation began in space group Pmm2 with 8 atoms in the primitive cell, and ended within 0.03 Å of the higher symmetry of space group P4/mmm."]}, "run_times": {"this_property": ["Our DFT code, r²SCAN+rVV10 single point with density of states, 2 runs (8 atoms, 108 k-points, 845-point k-mesh for the density of states): 26 to 34 s each on 16 vCPUs (AMD EPYC).", "Of these, the runs added for the analysis of the shells (methods run: r²SCAN+rVV10) used 6.9 vCPU-minutes.", "Of these, the runs added for the analysis of the band edges (methods run: r²SCAN+rVV10) used 9.1 vCPU-minutes.", "A calculation may also rest on runs that weren't added for it."]}}